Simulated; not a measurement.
{"material": "Pd on CdTe(110)", "family": "semiconductors under one contact", "design": {"semiconductor": "CdTe", "face": "(110)", "contact": "Pd"}, "name": "Pd on CdTe(110)", "semiconductor": "CdTe", "semiconductor_face": "(110)", "contact": "Pd", "contact_structure": "fcc", "contact_space_group": "Fm-3m", "spin": "none, so any magnetic order is left out", "terminating_element": null, "segregated_element": null, "method": "Periodic cells of alternating semiconductor and contact, each with two interfaces and its own orientation of the contact, which takes the strain. The learned potential PET-MAD chose each cell's endings and arrangement. Our DFT code then relaxed all but the semiconductor's middle in r²SCAN (PAW, 480 eV). A barrier joins r²SCAN's Fermi level to the bulk's HSE06 band edges through the electrostatic potential in that middle, with spin–orbit coupling in the valence edge. It and the interface energy are means of the cell's two interfaces. The interface energy is against the bulk semiconductor and the strained contact, whose strain energy is the learned potential's, at the chemical potentials given, which are in the middle of any range that is left free, and against the pure element for any added atoms. That with no reservoir has each cell at the potentials that favour it least, of those that the two crystals allow. A relaxation has settled once its forces are under 0.12 eV/Å and the next step promises under 0.03 eV, or once they are under 0.35 eV/Å and two steps have gained under 0.03 eV.", "check_against_measurements": {"summary": "The calculated electron barriers were compared with 84 published values, for cleanly laid metals and a few silicides on 16 semiconductors, and their difference between two semiconductors under one contact was 0.42 eV off (root mean square), or 0.38 eV without two partly finished cases. Diamond, SiC, GaN and ZnO were then set aside, as their barriers had been 0.6 to 1.2 eV off in separate checks of changing the contact, and on the other eleven it was 0.30 eV off, against 0.58 eV for predicting none, with barriers that were 0.16 eV too low on average, and nearly 0.4 eV on ZnS, ZnTe and CdTe. The difference between two contacts on one III–V crystal was worse than predicting none, and so was that between two nitrides or other such compounds on Si or Ge. On Ge, counting a later comparison, six of the seven contacts that were calculated under 0.35 eV measure 0.49 to 0.60. The ordered alloys, InAs, GaSb, AlSb, AlP, BP, BAs, BeTe, CdSe, the polar faces of CdS, compound contacts on any of these but Si and Ge, hole barriers, interface energies and the effect of changing the face are unchecked.", "properties": {"electron barrier": {"bar": "missed, with an error in a change of 0.42 eV, against a bar of 0.40 and 1.50 for predicting no change, once two partly finished cases are counted", "least_change_taken_as_resolved": "0.45 eV"}}, "failed": {"a barrier's change between two contacts on one III–V crystal": "an error in a change of 0.22 eV, against a bar of 0.40 and 0.17 for predicting no change", "a barrier's change between two nitrides or other such compounds on Si or Ge": "an error in a change of 0.36 eV, against a bar of 0.40 and 0.26 for predicting no change"}}, "notes": ["every interface is clean and at 0 K; the search lets the outer 3 to 4 Å of each crystal mix, which for a reactive metal can take up most or all of the contact, as that may be only 11 Å thick", "the search is short and can miss the lowest arrangement, and the barriers have no image lowering or band bending", "the k-mesh is shifted to leave out the zone's centre, so states at a band's very edge aren't sampled; a negative barrier means that the Fermi level lies in the band, and its size is rough", "VASP supplied the band edges' small steps from the k-mesh to the true extrema, and the spin–orbit shift"], "caution": "Some of these results are doubtful; see the notes after them.", "electron_barrier_eV": 0.24, "hole_barrier_eV": 1.0, "hse06_band_gap_eV": 1.24, "interface_energy_J_per_m2": 0.02, "interface_energy_with_no_reservoir_J_per_m2": 0.02, "values_are": "means over the cells", "cells_without_a_result": 0, "barrier_standard_error_eV": 0.09, "barrier_standard_error_is": "from the difference between a cell's two interfaces", "chemical_potentials_against_the_elements_eV": {"Cd": -0.57, "Te": -0.57, "Pd": 0.0}, "cells": [{"contact_face": "(100)", "contact_strains_percent": [2.8, -3.1], "area_angstrom2": 91.3, "formula": "Cd36Pd83Te36", "electron_barrier_eV": 0.1, "hole_barrier_eV": 1.14, "interface_energy_J_per_m2": 0.12, "rough_electron_barriers_at_the_semiconductors_upper_and_lower_faces_from_the_field_in_its_middle_eV": [0.41, -0.21], "k_mesh": [4, 2, 1], "largest_force_eV_per_angstrom": 0.04, "relaxation_settled": true, "thickest_mixed_layer_angstrom": 2.5, "contact_atoms": 83, "contact_atoms_over_3.6_angstrom_from_the_semiconductors": 43, "structure_from_the_learned_potential": {"lattice_angstrom": [[4.639, 6.561, 0.0], [-9.278, 6.561, 0.0], [0.33, 1.162, 40.376]], "species": ["Pd", "Pd", "Pd", "Pd", "Pd", "Pd", "Pd", "Pd", "Pd", "Pd", "Pd", "Pd", "Te", "Pd", "Pd", "Pd", "Pd", "Pd", "Pd", "Pd", "Pd", "Pd", "Pd", "Cd", "Te", "Te", "Cd", "Cd", "Pd", "Pd", "Te", "Cd", "Te", "Cd", "Te", "Cd", "Te", "Te", "Te", "Cd", "Cd", "Cd", "Te", "Te", "Te", "Cd", "Cd", "Cd", "Te", "Te", "Te", "Cd", "Cd", "Cd", "Te", "Te", "Te", "Cd", "Cd", "Cd", "Te", "Te", "Te", "Cd", "Cd", "Cd", "Te", "Te", "Te", "Cd", "Cd", "Cd", "Te", "Te", "Te", "Cd", "Cd", "Cd", "Cd", "Te", "Cd", "Cd", "Te", "Te", "Cd", "Te", "Te", "Te", "Cd", "Cd", "Cd", "Pd", "Pd", "Pd", "Te", "Pd", "Pd", "Pd", "Cd", "Pd", "Pd", "Pd", "Pd", "Pd", "Cd", "Te", "Te", "Pd", "Pd", "Pd", "Pd", "Pd", "Pd", "Pd", "Pd", "Pd", "Pd", "Pd", "Pd", "Pd", "Pd", "Pd", "Pd", "Pd", "Pd", "Pd", "Pd", "Pd", "Pd", "Pd", "Pd", "Pd", "Pd", "Pd", "Pd", "Pd", "Pd", "Pd", "Pd", "Pd", "Pd", "Pd", "Pd", "Pd", "Pd", "Pd", "Pd", "Pd", "Pd", "Pd", "Pd", "Pd", "Pd", "Pd", "Pd"], "cartesian_positions_angstrom": [[-1.297, 3.621, -15.784], [1.432, 4.172, -15.757], [1.082, 6.926, -15.767], [-1.644, 6.376, -15.738], [-4.736, 8.544, -15.7], [-3.976, 3.071, -15.726], [-5.126, 11.301, -15.716], [-0.874, 0.91, -15.736], [-4.35, 5.801, -15.697], [-7.058, 5.269, -15.675], [-7.451, 7.998, -15.667], [-2.032, 9.095, -15.655], [-0.086, 5.277, -13.867], [-3.56, 10.194, -13.708], [-5.935, 6.916, -13.7], [-6.283, 9.643, -13.712], [0.224, 2.638, -13.709], [-5.482, 4.111, -13.684], [-2.665, 4.716, -13.692], [2.499, 5.822, -13.698], [-3.2, 7.473, -13.662], [-0.453, 7.896, -13.665], [-8.644, 6.423, -13.672], [-2.429, 1.989, -13.63], [-4.354, 5.771, -11.988], [-5.127, 11.288, -11.974], [-7.469, 8.158, -11.802], [-2.018, 9.093, -11.771], [-3.921, 3.129, -11.63], [-0.895, 0.844, -11.598], [-2.421, 2.011, -9.744], [-4.596, 6.476, -9.162], [-2.392, 8.264, -9.139], [4.614, 6.58, -9.235], [-6.889, 8.104, -9.085], [0.099, 7.053, -8.829], [-4.587, 4.832, -6.916], [-4.701, 11.521, -6.98], [-0.009, 4.935, -7.004], [-2.358, 9.935, -6.851], [-6.982, 9.885, -6.883], [-2.27, 3.174, -7.05], [-2.32, 8.201, -4.639], [-6.959, 8.201, -4.639], [-2.32, 1.64, -4.639], [-4.639, 6.561, -4.639], [-9.278, 6.561, -4.639], [0.0, 6.561, -4.639], [-4.639, 4.92, -2.32], [-4.639, 11.481, -2.32], [0.0, 4.92, -2.32], [-2.32, 9.841, -2.32], [-6.959, 9.841, -2.32], [-2.32, 3.28, -2.32], [-2.32, 8.201, 0.0], [-6.959, 8.201, 0.0], [-2.32, 1.64, 0.0], [-4.639, 6.561, 0.0], [-9.278, 6.561, 0.0], [0.0, 6.561, 0.0], [-4.639, 4.92, 2.32], [-4.639, 11.481, 2.32], [0.0, 4.92, 2.32], [-2.32, 9.841, 2.32], [-6.959, 9.841, 2.32], [-2.32, 3.28, 2.32], [-2.32, 8.201, 4.639], [-6.959, 8.201, 4.639], [-2.32, 1.64, 4.639], [-4.639, 6.561, 4.639], [-9.278, 6.561, 4.639], [0.0, 6.561, 4.639], [-4.676, 4.873, 6.864], [-4.592, 11.492, 7.012], [-0.049, 4.95, 7.0], [-2.348, 9.747, 7.048], [-6.972, 9.922, 6.946], [-2.32, 3.303, 6.894], [-4.66, 6.879, 8.822], [2.339, 7.88, 8.95], [-0.144, 6.497, 9.424], [-9.058, 6.515, 9.401], [-6.964, 8.41, 9.4], [-2.35, 8.299, 9.548], [-2.569, 3.33, 10.744], [-4.96, 4.909, 10.909], [-0.322, 4.793, 11.836], [-4.553, 11.664, 11.902], [-6.541, 9.283, 12.148], [-4.153, 7.462, 12.411], [-2.074, 9.877, 12.477], [2.169, 5.416, 12.605], [-1.378, 7.145, 12.762], [-3.241, 4.879, 12.933], [1.402, 8.102, 13.051], [0.658, 3.535, 14.253], [-3.373, 11.442, 14.455], [-5.733, 8.081, 14.526], [-5.352, 5.33, 14.63], [-0.274, 9.196, 14.663], [-3.007, 8.632, 14.658], [0.385, 6.294, 14.768], [3.056, 6.973, 14.754], [-2.051, 3.177, 14.762], [-6.003, 10.788, 14.787], [-8.306, 7.555, 14.888], [-2.264, 5.936, 15.094], [-1.801, 10.294, 16.674], [-4.085, 6.993, 16.673], [-7.159, 9.197, 16.73], [-6.765, 6.445, 16.71], [-3.694, 4.24, 16.722], [-4.434, 9.692, 16.733], [1.401, 8.081, 16.774], [-0.806, 4.709, 16.778], [-0.538, 2.032, 16.787], [-4.78, 12.404, 16.786], [-1.281, 7.612, 16.789], [1.817, 5.352, 16.845], [-0.18, 9.207, 18.715], [-2.497, 5.892, 18.701], [-5.214, 5.353, 18.698], [-3.249, 11.341, 18.747], [-2.886, 8.631, 18.729], [-5.578, 8.067, 18.71], [-8.262, 7.515, 18.781], [2.945, 6.979, 18.777], [-5.938, 10.782, 18.757], [0.637, 3.684, 18.789], [-2.096, 3.156, 18.74], [0.226, 6.452, 18.763], [-1.713, 10.268, 20.71], [-4.042, 6.984, 20.692], [-6.717, 6.424, 20.721], [-4.778, 12.431, 20.729], [-4.405, 9.7, 20.72], [-7.088, 9.145, 20.738], [-0.542, 2.06, 20.719], [1.373, 8.091, 20.702], [1.787, 5.33, 20.716], [-0.953, 4.806, 20.693], [-3.657, 4.266, 20.696], [-1.347, 7.543, 20.691], [-3.239, 11.342, 22.716], [-5.564, 8.066, 22.719], [-8.261, 7.519, 22.691], [2.945, 6.978, 22.658], [-5.946, 10.797, 22.696], [0.621, 3.69, 22.661], [-2.102, 3.158, 22.655], [-0.177, 9.184, 22.666], [0.216, 6.442, 22.624], [-2.506, 5.898, 22.66], [-5.196, 5.342, 22.693], [-2.868, 8.62, 22.693]]}, "structure_relaxed_in_r2scan": {"lattice_angstrom": [[4.639, 6.561, 0.0], [-9.278, 6.561, 0.0], [0.333, 1.16, 40.395]], "species": ["Pd", "Pd", "Pd", "Pd", "Pd", "Pd", "Pd", "Pd", "Pd", "Pd", "Pd", "Pd", "Te", "Pd", "Pd", "Pd", "Pd", "Pd", "Pd", "Pd", "Pd", "Pd", "Pd", "Cd", "Te", "Te", "Cd", "Cd", "Pd", "Pd", "Te", "Cd", "Te", "Cd", "Te", "Cd", "Te", "Te", "Te", "Cd", "Cd", "Cd", "Te", "Te", "Te", "Cd", "Cd", "Cd", "Te", "Te", "Te", "Cd", "Cd", "Cd", "Te", "Te", "Te", "Cd", "Cd", "Cd", "Te", "Te", "Te", "Cd", "Cd", "Cd", "Te", "Te", "Te", "Cd", "Cd", "Cd", "Te", "Te", "Te", "Cd", "Cd", "Cd", "Cd", "Te", "Cd", "Cd", "Te", "Te", "Cd", "Te", "Te", "Te", "Cd", "Cd", "Cd", "Pd", "Pd", "Pd", "Te", "Pd", "Pd", "Pd", "Cd", "Pd", "Pd", "Pd", "Pd", "Pd", "Cd", "Te", "Te", "Pd", "Pd", "Pd", "Pd", "Pd", "Pd", "Pd", "Pd", "Pd", "Pd", "Pd", "Pd", "Pd", "Pd", "Pd", "Pd", "Pd", "Pd", "Pd", "Pd", "Pd", "Pd", "Pd", "Pd", "Pd", "Pd", "Pd", "Pd", "Pd", "Pd", "Pd", "Pd", "Pd", "Pd", "Pd", "Pd", "Pd", "Pd", "Pd", "Pd", "Pd", "Pd", "Pd", "Pd", "Pd", "Pd", "Pd", "Pd"], "cartesian_positions_angstrom": [[-1.302, 3.618, -15.802], [1.427, 4.176, -15.766], [1.081, 6.94, -15.788], [-1.646, 6.388, -15.745], [-4.742, 8.55, -15.706], [-3.99, 3.078, -15.743], [-5.127, 11.299, -15.727], [-0.869, 0.911, -15.751], [-4.36, 5.814, -15.708], [-7.064, 5.272, -15.679], [-7.448, 7.997, -15.674], [-2.045, 9.104, -15.657], [-0.094, 5.281, -13.825], [-3.566, 10.192, -13.7], [-5.937, 6.929, -13.696], [-6.296, 9.65, -13.714], [0.218, 2.639, -13.721], [-5.502, 4.127, -13.698], [-2.696, 4.717, -13.741], [2.512, 5.835, -13.738], [-3.195, 7.477, -13.662], [-0.446, 7.913, -13.686], [-8.632, 6.423, -13.691], [-2.431, 1.995, -13.672], [-4.36, 5.773, -12.004], [-5.135, 11.294, -11.979], [-7.487, 8.161, -11.809], [-1.997, 9.084, -11.781], [-3.893, 3.121, -11.633], [-0.921, 0.858, -11.608], [-2.436, 1.99, -9.717], [-4.602, 6.453, -9.173], [-2.389, 8.23, -9.131], [4.591, 6.606, -9.249], [-6.892, 8.086, -9.07], [0.102, 7.019, -8.808], [-4.587, 4.826, -6.902], [-4.691, 11.527, -6.978], [-0.009, 4.913, -6.976], [-2.358, 9.926, -6.879], [-6.964, 9.88, -6.899], [-2.275, 3.154, -7.073], [-2.32, 8.201, -4.639], [-6.959, 8.201, -4.639], [-2.32, 1.64, -4.639], [-4.639, 6.561, -4.639], [-9.278, 6.561, -4.639], [0.0, 6.561, -4.639], [-4.639, 4.92, -2.32], [-4.639, 11.481, -2.32], [0.0, 4.92, -2.32], [-2.32, 9.841, -2.32], [-6.959, 9.841, -2.32], [-2.32, 3.28, -2.32], [-2.32, 8.201, 0.0], [-6.959, 8.201, 0.0], [-2.32, 1.64, 0.0], [-4.639, 6.561, 0.0], [-9.278, 6.561, 0.0], [0.0, 6.561, 0.0], [-4.639, 4.92, 2.32], [-4.639, 11.481, 2.32], [0.0, 4.92, 2.32], [-2.32, 9.841, 2.32], [-6.959, 9.841, 2.32], [-2.32, 3.28, 2.32], [-2.32, 8.201, 4.639], [-6.959, 8.201, 4.639], [-2.32, 1.64, 4.639], [-4.639, 6.561, 4.639], [-9.278, 6.561, 4.639], [0.0, 6.561, 4.639], [-4.679, 4.88, 6.858], [-4.6, 11.496, 6.996], [-0.046, 4.948, 6.98], [-2.355, 9.756, 7.047], [-6.974, 9.918, 6.959], [-2.321, 3.309, 6.905], [-4.684, 6.864, 8.862], [2.327, 7.874, 8.929], [-0.156, 6.488, 9.431], [-9.079, 6.513, 9.416], [-6.985, 8.413, 9.384], [-2.356, 8.286, 9.484], [-2.532, 3.296, 10.767], [-4.932, 4.851, 10.9], [-0.302, 4.792, 11.775], [-4.53, 11.64, 11.872], [-6.521, 9.29, 12.159], [-4.15, 7.455, 12.406], [-2.084, 9.873, 12.482], [2.185, 5.39, 12.58], [-1.316, 7.164, 12.739], [-3.168, 4.939, 12.894], [1.389, 8.079, 13.068], [0.601, 3.571, 14.256], [-3.379, 11.447, 14.46], [-5.707, 8.091, 14.524], [-5.336, 5.317, 14.622], [-0.282, 9.189, 14.675], [-2.997, 8.614, 14.66], [0.372, 6.306, 14.818], [3.056, 6.99, 14.788], [-2.088, 3.164, 14.78], [-6.034, 10.805, 14.809], [-8.288, 7.589, 14.876], [-2.27, 5.944, 15.107], [-1.798, 10.289, 16.669], [-4.083, 7.004, 16.68], [-7.143, 9.197, 16.748], [-6.763, 6.434, 16.692], [-3.701, 4.237, 16.731], [-4.425, 9.706, 16.716], [1.396, 8.075, 16.798], [-0.814, 4.714, 16.796], [-0.536, 2.038, 16.799], [-4.791, 12.4, 16.803], [-1.287, 7.608, 16.816], [1.814, 5.348, 16.871], [-0.182, 9.212, 18.735], [-2.514, 5.887, 18.72], [-5.23, 5.353, 18.698], [-3.25, 11.344, 18.743], [-2.888, 8.637, 18.736], [-5.563, 8.057, 18.703], [-8.247, 7.51, 18.776], [2.955, 6.976, 18.799], [-5.937, 10.771, 18.772], [0.624, 3.68, 18.798], [-2.097, 3.154, 18.758], [0.223, 6.449, 18.794], [-1.724, 10.275, 20.713], [-4.049, 6.984, 20.702], [-6.721, 6.427, 20.729], [-4.775, 12.425, 20.735], [-4.402, 9.695, 20.728], [-7.075, 9.14, 20.737], [-0.521, 2.056, 20.729], [1.378, 8.091, 20.714], [1.777, 5.322, 20.729], [-0.965, 4.806, 20.71], [-3.674, 4.27, 20.713], [-1.349, 7.547, 20.706], [-3.248, 11.344, 22.717], [-5.557, 8.066, 22.725], [-8.25, 7.515, 22.702], [2.953, 6.974, 22.661], [-5.952, 10.796, 22.7], [0.628, 3.685, 22.669], [-2.099, 3.158, 22.656], [-0.181, 9.197, 22.675], [0.211, 6.446, 22.644], [-2.519, 5.904, 22.669], [-5.213, 5.347, 22.705], [-2.861, 8.627, 22.702]]}}, {"contact_face": "(110)", "contact_strains_percent": [2.8, 2.8], "area_angstrom2": 91.3, "formula": "Cd36Pd83Te36", "electron_barrier_eV": 0.35, "hole_barrier_eV": 0.89, "interface_energy_J_per_m2": -0.02, "rough_electron_barriers_at_the_semiconductors_upper_and_lower_faces_from_the_field_in_its_middle_eV": [0.45, 0.25], "k_mesh": [4, 2, 1], "largest_force_eV_per_angstrom": 0.036, "relaxation_settled": true, "thickest_mixed_layer_angstrom": 2.6, "contact_atoms": 83, "contact_atoms_over_3.6_angstrom_from_the_semiconductors": 44, "structure_from_the_learned_potential": {"lattice_angstrom": [[4.639, 6.561, 0.0], [-9.278, 6.561, 0.0], [5.151, -0.353, 40.355]], "species": ["Pd", "Pd", "Pd", "Pd", "Pd", "Pd", "Pd", "Pd", "Pd", "Pd", "Pd", "Pd", "Pd", "Pd", "Pd", "Pd", "Te", "Pd", "Pd", "Pd", "Cd", "Pd", "Pd", "Pd", "Cd", "Te", "Te", "Cd", "Pd", "Pd", "Pd", "Te", "Cd", "Cd", "Te", "Te", "Cd", "Te", "Te", "Te", "Cd", "Cd", "Cd", "Te", "Te", "Te", "Cd", "Cd", "Cd", "Te", "Te", "Te", "Cd", "Cd", "Cd", "Te", "Te", "Te", "Cd", "Cd", "Cd", "Te", "Te", "Te", "Cd", "Cd", "Cd", "Te", "Te", "Te", "Cd", "Cd", "Cd", "Te", "Te", "Te", "Cd", "Cd", "Cd", "Cd", "Te", "Cd", "Cd", "Te", "Te", "Te", "Cd", "Te", "Cd", "Te", "Pd", "Te", "Cd", "Cd", "Pd", "Pd", "Pd", "Cd", "Te", "Pd", "Pd", "Pd", "Pd", "Cd", "Pd", "Pd", "Te", "Pd", "Pd", "Pd", "Pd", "Pd", "Pd", "Pd", "Pd", "Pd", "Pd", "Pd", "Pd", "Pd", "Pd", "Pd", "Pd", "Pd", "Pd", "Pd", "Pd", "Pd", "Pd", "Pd", "Pd", "Pd", "Pd", "Pd", "Pd", "Pd", "Pd", "Pd", "Pd", "Pd", "Pd", "Pd", "Pd", "Pd", "Pd", "Pd", "Pd", "Pd", "Pd", "Pd", "Pd", "Pd", "Pd", "Pd", "Pd"], "cartesian_positions_angstrom": [[-1.578, 3.425, -15.802], [0.725, 6.726, -15.786], [-6.247, 6.716, -15.69], [-1.589, 8.364, -15.744], [0.736, 1.783, -15.701], [-3.912, 5.062, -15.717], [-3.906, 9.97, -15.67], [3.054, 5.058, -15.684], [3.033, 7.542, -14.428], [-3.934, 12.457, -14.335], [0.769, 4.213, -14.392], [-1.595, 5.932, -14.418], [-6.224, 9.142, -14.3], [-1.591, 10.795, -14.332], [-3.945, 7.525, -14.291], [0.769, 9.151, -14.324], [-3.938, 5.057, -13.04], [0.694, 6.692, -13.063], [-1.626, 3.552, -13.054], [-3.905, 9.956, -12.914], [-1.519, 8.363, -12.971], [0.678, 1.779, -12.893], [-6.201, 6.661, -12.841], [3.037, 5.097, -12.831], [2.782, 7.777, -11.779], [-3.814, 12.31, -11.718], [0.541, 4.404, -11.757], [-6.155, 9.134, -11.554], [-3.848, 7.517, -11.487], [-1.519, 10.746, -11.466], [-1.602, 5.953, -11.513], [-2.162, 8.69, -9.81], [-5.051, 5.92, -9.652], [-0.078, 6.693, -9.392], [2.329, 8.157, -9.086], [-6.73, 8.223, -8.961], [0.143, 0.262, -8.914], [-4.655, 4.903, -7.005], [-4.554, 11.43, -6.914], [-0.029, 5.029, -7.036], [-2.276, 9.724, -7.031], [-6.981, 10.012, -6.798], [-2.303, 3.394, -6.84], [-2.32, 8.201, -4.639], [-6.959, 8.201, -4.639], [-2.32, 1.64, -4.639], [-4.639, 6.561, -4.639], [-9.278, 6.561, -4.639], [0.0, 6.561, -4.639], [-4.639, 4.92, -2.32], [-4.639, 11.481, -2.32], [0.0, 4.92, -2.32], [-2.32, 9.841, -2.32], [-6.959, 9.841, -2.32], [-2.32, 3.28, -2.32], [-2.32, 8.201, 0.0], [-6.959, 8.201, 0.0], [-2.32, 1.64, 0.0], [-4.639, 6.561, 0.0], [-9.278, 6.561, 0.0], [0.0, 6.561, 0.0], [-4.639, 4.92, 2.32], [-4.639, 11.481, 2.32], [0.0, 4.92, 2.32], [-2.32, 9.841, 2.32], [-6.959, 9.841, 2.32], [-2.32, 3.28, 2.32], [-2.32, 8.201, 4.639], [-6.959, 8.201, 4.639], [-2.32, 1.64, 4.639], [-4.639, 6.561, 4.639], [-9.278, 6.561, 4.639], [0.0, 6.561, 4.639], [-4.621, 4.976, 7.015], [-4.69, 11.437, 6.934], [0.019, 4.862, 6.884], [-2.311, 9.921, 6.895], [-6.985, 9.692, 7.084], [-2.32, 3.309, 6.921], [-4.693, 6.837, 9.154], [2.297, 8.065, 9.115], [-9.144, 6.575, 9.174], [-0.066, 6.511, 9.185], [-2.257, 8.299, 9.224], [-6.993, 8.331, 9.558], [0.208, 4.527, 11.172], [-2.298, 3.156, 11.295], [-4.669, 11.504, 11.641], [-2.441, 9.76, 11.659], [-4.388, 6.078, 12.128], [-1.885, 5.406, 12.813], [-0.547, 7.762, 13.02], [-7.841, 6.554, 13.465], [-5.823, 9.455, 13.482], [-3.296, 7.95, 13.688], [-5.83, 4.611, 13.721], [-3.439, 3.157, 13.733], [1.112, 4.802, 13.791], [-1.235, 1.617, 13.965], [3.565, 5.532, 14.964], [-5.683, 7.18, 15.011], [1.221, 2.269, 14.989], [1.187, 7.187, 15.096], [-3.371, 5.546, 15.202], [-1.101, 3.938, 15.206], [-1.084, 8.83, 15.286], [-3.304, 10.375, 15.375], [-5.746, 9.648, 16.356], [-8.024, 6.362, 16.373], [-1.037, 6.346, 16.553], [1.248, 4.724, 16.514], [-3.412, 7.963, 16.572], [-5.683, 4.758, 16.575], [-3.388, 3.074, 16.6], [-1.073, 1.413, 16.554], [-5.73, 7.201, 17.833], [1.257, 2.262, 17.809], [3.565, 5.526, 17.811], [1.251, 7.169, 17.904], [-3.386, 5.542, 17.958], [-1.064, 3.902, 17.929], [-1.061, 8.82, 17.977], [-3.402, 10.468, 17.943], [-3.387, 3.072, 19.296], [-1.067, 6.364, 19.279], [-5.708, 4.737, 19.288], [-3.4, 7.993, 19.284], [-8.039, 6.386, 19.17], [-5.734, 9.637, 19.166], [-1.074, 1.434, 19.227], [1.248, 4.723, 19.224], [-1.08, 8.826, 20.65], [-3.394, 5.539, 20.645], [-3.402, 10.468, 20.591], [-5.724, 7.189, 20.55], [3.563, 5.539, 20.527], [1.234, 2.27, 20.537], [1.248, 7.175, 20.616], [-1.074, 3.901, 20.614], [-3.402, 8.005, 21.963], [-5.72, 4.721, 21.969], [-5.72, 9.643, 21.871], [-8.038, 6.366, 21.876], [1.242, 4.72, 21.934], [-1.079, 1.441, 21.922], [-1.081, 6.364, 21.968], [-3.401, 3.078, 21.983], [-5.717, 7.174, 23.243], [-3.392, 10.465, 23.282], [1.241, 2.262, 23.248], [3.563, 5.543, 23.229], [-1.088, 3.906, 23.302], [1.236, 7.177, 23.314], [-3.402, 5.534, 23.335], [-1.079, 8.82, 23.338]]}, "structure_relaxed_in_r2scan": {"lattice_angstrom": [[4.639, 6.561, 0.0], [-9.278, 6.561, 0.0], [5.16, -0.331, 40.371]], "species": ["Pd", "Pd", "Pd", "Pd", "Pd", "Pd", "Pd", "Pd", "Pd", "Pd", "Pd", "Pd", "Pd", "Pd", "Pd", "Pd", "Te", "Pd", "Pd", "Pd", "Cd", "Pd", "Pd", "Pd", "Cd", "Te", "Te", "Cd", "Pd", "Pd", "Pd", "Te", "Cd", "Cd", "Te", "Te", "Cd", "Te", "Te", "Te", "Cd", "Cd", "Cd", "Te", "Te", "Te", "Cd", "Cd", "Cd", "Te", "Te", "Te", "Cd", "Cd", "Cd", "Te", "Te", "Te", "Cd", "Cd", "Cd", "Te", "Te", "Te", "Cd", "Cd", "Cd", "Te", "Te", "Te", "Cd", "Cd", "Cd", "Te", "Te", "Te", "Cd", "Cd", "Cd", "Cd", "Te", "Cd", "Cd", "Te", "Te", "Te", "Cd", "Te", "Cd", "Te", "Pd", "Te", "Cd", "Cd", "Pd", "Pd", "Pd", "Cd", "Te", "Pd", "Pd", "Pd", "Pd", "Cd", "Pd", "Pd", "Te", "Pd", "Pd", "Pd", "Pd", "Pd", "Pd", "Pd", "Pd", "Pd", "Pd", "Pd", "Pd", "Pd", "Pd", "Pd", "Pd", "Pd", "Pd", "Pd", "Pd", "Pd", "Pd", "Pd", "Pd", "Pd", "Pd", "Pd", "Pd", "Pd", "Pd", "Pd", "Pd", "Pd", "Pd", "Pd", "Pd", "Pd", "Pd", "Pd", "Pd", "Pd", "Pd", "Pd", "Pd", "Pd", "Pd", "Pd", "Pd"], "cartesian_positions_angstrom": [[-1.584, 3.402, -15.8], [0.724, 6.705, -15.78], [-6.239, 6.698, -15.661], [-1.595, 8.342, -15.736], [0.735, 1.761, -15.71], [-3.918, 5.048, -15.74], [-3.912, 9.952, -15.666], [3.046, 5.038, -15.69], [3.031, 7.519, -14.429], [-3.934, 12.438, -14.35], [0.765, 4.197, -14.397], [-1.586, 5.903, -14.419], [-6.228, 9.133, -14.298], [-1.603, 10.785, -14.322], [-3.935, 7.523, -14.29], [0.754, 9.14, -14.332], [-3.921, 5.05, -13.08], [0.687, 6.676, -13.056], [-1.61, 3.514, -13.076], [-3.904, 9.958, -12.914], [-1.522, 8.347, -12.97], [0.677, 1.755, -12.898], [-6.182, 6.645, -12.831], [3.041, 5.083, -12.844], [2.754, 7.773, -11.77], [-3.816, 12.34, -11.737], [0.556, 4.376, -11.753], [-6.142, 9.109, -11.558], [-3.812, 7.533, -11.483], [-1.546, 10.761, -11.445], [-1.595, 5.912, -11.528], [-2.156, 8.719, -9.787], [-5.026, 5.94, -9.672], [-0.092, 6.709, -9.431], [2.326, 8.149, -9.058], [-6.742, 8.232, -8.945], [0.142, 0.262, -8.9], [-4.655, 4.918, -7.004], [-4.561, 11.432, -6.898], [-0.039, 5.05, -7.041], [-2.276, 9.724, -7.038], [-7.002, 10.023, -6.806], [-2.305, 3.407, -6.842], [-2.32, 8.201, -4.639], [-6.959, 8.201, -4.639], [-2.32, 1.64, -4.639], [-4.639, 6.561, -4.639], [-9.278, 6.561, -4.639], [0.0, 6.561, -4.639], [-4.639, 4.92, -2.32], [-4.639, 11.481, -2.32], [0.0, 4.92, -2.32], [-2.32, 9.841, -2.32], [-6.959, 9.841, -2.32], [-2.32, 3.28, -2.32], [-2.32, 8.201, 0.0], [-6.959, 8.201, 0.0], [-2.32, 1.64, 0.0], [-4.639, 6.561, 0.0], [-9.278, 6.561, 0.0], [0.0, 6.561, 0.0], [-4.639, 4.92, 2.32], [-4.639, 11.481, 2.32], [0.0, 4.92, 2.32], [-2.32, 9.841, 2.32], [-6.959, 9.841, 2.32], [-2.32, 3.28, 2.32], [-2.32, 8.201, 4.639], [-6.959, 8.201, 4.639], [-2.32, 1.64, 4.639], [-4.639, 6.561, 4.639], [-9.278, 6.561, 4.639], [0.0, 6.561, 4.639], [-4.613, 4.98, 7.013], [-4.683, 11.448, 6.935], [0.016, 4.876, 6.891], [-2.308, 9.924, 6.895], [-6.984, 9.709, 7.073], [-2.317, 3.309, 6.921], [-4.677, 6.855, 9.147], [2.292, 8.068, 9.106], [-9.139, 6.586, 9.189], [-0.068, 6.498, 9.226], [-2.236, 8.312, 9.222], [-6.985, 8.342, 9.53], [0.184, 4.47, 11.152], [-2.401, 3.194, 11.267], [-4.663, 11.522, 11.623], [-2.436, 9.756, 11.695], [-4.409, 6.103, 12.093], [-1.915, 5.394, 12.76], [-0.506, 7.727, 13.01], [-7.8, 6.525, 13.481], [-5.78, 9.44, 13.511], [-3.24, 7.895, 13.654], [-5.754, 4.595, 13.711], [-3.416, 3.118, 13.736], [1.095, 4.797, 13.778], [-1.214, 1.58, 13.997], [3.535, 5.53, 14.948], [-5.653, 7.164, 15.011], [1.234, 2.262, 14.98], [1.152, 7.183, 15.119], [-3.361, 5.527, 15.216], [-1.101, 3.937, 15.204], [-1.103, 8.828, 15.262], [-3.31, 10.392, 15.401], [-5.75, 9.633, 16.369], [-8.024, 6.37, 16.374], [-1.056, 6.343, 16.556], [1.245, 4.716, 16.507], [-3.42, 7.959, 16.578], [-5.684, 4.756, 16.583], [-3.4, 3.075, 16.596], [-1.081, 1.415, 16.571], [-5.738, 7.199, 17.842], [1.256, 2.264, 17.801], [3.556, 5.524, 17.801], [1.24, 7.164, 17.907], [-3.394, 5.547, 17.961], [-1.062, 3.9, 17.933], [-1.08, 8.827, 17.962], [-3.411, 10.472, 17.955], [-3.393, 3.074, 19.298], [-1.071, 6.366, 19.29], [-5.71, 4.739, 19.29], [-3.406, 7.997, 19.292], [-8.05, 6.397, 19.169], [-5.744, 9.638, 19.172], [-1.084, 1.442, 19.228], [1.245, 4.724, 19.223], [-1.076, 8.821, 20.65], [-3.396, 5.542, 20.651], [-3.402, 10.47, 20.588], [-5.73, 7.191, 20.556], [3.558, 5.544, 20.523], [1.225, 2.276, 20.544], [1.244, 7.18, 20.623], [-1.082, 3.908, 20.623], [-3.403, 8.008, 21.972], [-5.717, 4.72, 21.978], [-5.719, 9.648, 21.881], [-8.037, 6.36, 21.884], [1.235, 4.726, 21.943], [-1.077, 1.444, 21.937], [-1.088, 6.366, 21.999], [-3.4, 3.08, 21.999], [-5.712, 7.176, 23.255], [-3.387, 10.465, 23.294], [1.246, 2.255, 23.26], [3.568, 5.543, 23.237], [-1.085, 3.901, 23.32], [1.243, 7.182, 23.332], [-3.402, 5.537, 23.349], [-1.077, 8.819, 23.352]]}}, {"contact_face": "(110)", "contact_strains_percent": [-3.1, -3.1], "area_angstrom2": 60.9, "formula": "Cd24Pd51Te24", "electron_barrier_eV": 0.35, "hole_barrier_eV": 0.89, "interface_energy_J_per_m2": 0.02, "depth_of_the_deepest_atom_whose_bonding_differs_from_the_bulks_angstrom": 5.0, "k_mesh": [4, 4, 1], "largest_force_eV_per_angstrom": 0.039, "relaxation_settled": true, "thickest_mixed_layer_angstrom": 3.9, "contact_atoms": 51, "contact_atoms_over_3.6_angstrom_from_the_semiconductors": 19, "structure_from_the_learned_potential": {"lattice_angstrom": [[4.639, 6.561, 0.0], [-4.639, 6.561, 0.0], [2.198, -2.702, 38.273]], "species": ["Pd", "Pd", "Pd", "Pd", "Pd", "Pd", "Pd", "Pd", "Pd", "Pd", "Pd", "Te", "Pd", "Te", "Cd", "Cd", "Pd", "Pd", "Pd", "Pd", "Cd", "Pd", "Pd", "Pd", "Te", "Cd", "Te", "Te", "Te", "Cd", "Cd", "Te", "Te", "Cd", "Cd", "Te", "Te", "Cd", "Cd", "Te", "Te", "Cd", "Cd", "Te", "Te", "Cd", "Cd", "Te", "Te", "Cd", "Cd", "Te", "Te", "Cd", "Cd", "Cd", "Te", "Te", "Cd", "Cd", "Te", "Cd", "Te", "Te", "Pd", "Cd", "Pd", "Pd", "Te", "Cd", "Pd", "Pd", "Pd", "Pd", "Pd", "Pd", "Pd", "Pd", "Pd", "Pd", "Pd", "Pd", "Pd", "Pd", "Pd", "Pd", "Pd", "Pd", "Pd", "Pd", "Pd", "Pd", "Pd", "Pd", "Pd", "Pd", "Pd", "Pd", "Pd"], "cartesian_positions_angstrom": [[-4.103, 5.885, -15.342], [-1.026, 3.729, -15.319], [-2.606, 8.037, -15.325], [-0.943, 10.229, -15.315], [0.48, 5.979, -15.284], [1.989, 8.142, -15.229], [2.872, 5.962, -13.915], [1.397, 3.641, -13.872], [-0.316, 1.61, -13.74], [1.49, 10.303, -13.648], [-0.543, 8.101, -13.601], [-0.694, 5.209, -13.13], [-2.952, 6.415, -12.991], [-0.795, 10.638, -12.483], [1.774, 7.92, -12.229], [-3.118, 8.64, -11.563], [1.476, 5.1, -11.534], [-1.064, 3.317, -11.328], [4.061, 6.66, -11.317], [-0.821, 6.844, -11.027], [-2.927, 5.14, -10.398], [-0.883, 10.995, -9.784], [1.264, 9.001, -9.605], [1.126, 3.441, -9.236], [-0.891, 1.668, -9.197], [1.262, 6.251, -9.143], [-1.275, 8.433, -8.996], [0.017, 11.687, -7.135], [-0.099, 4.917, -6.958], [-2.276, 10.127, -6.625], [-2.552, 3.213, -7.005], [-2.32, 8.201, -4.639], [2.32, 8.201, -4.639], [-4.639, 6.561, -4.639], [0.0, 6.561, -4.639], [0.0, 11.481, -2.32], [0.0, 4.92, -2.32], [-2.32, 9.841, -2.32], [-2.32, 3.28, -2.32], [-2.32, 8.201, 0.0], [2.32, 8.201, 0.0], [-4.639, 6.561, 0.0], [0.0, 6.561, 0.0], [0.0, 11.481, 2.32], [0.0, 4.92, 2.32], [-2.32, 9.841, 2.32], [-2.32, 3.28, 2.32], [-2.32, 8.201, 4.639], [2.32, 8.201, 4.639], [-4.639, 6.561, 4.639], [0.0, 6.561, 4.639], [0.008, 11.526, 6.996], [0.017, 4.906, 6.949], [-2.282, 9.863, 6.927], [-2.325, 3.31, 6.919], [-0.004, 0.112, 9.292], [-2.262, 8.185, 9.237], [2.273, 8.216, 9.239], [0.013, 6.511, 9.285], [-2.375, 3.548, 11.298], [0.137, 4.802, 11.545], [-2.144, 9.763, 11.534], [-0.01, 11.698, 11.693], [-0.091, 8.102, 13.466], [-0.508, 5.562, 13.99], [-3.475, 7.515, 14.219], [-1.993, 9.706, 14.223], [-0.356, 11.913, 14.291], [-1.858, 3.226, 14.382], [1.813, 5.525, 15.478], [0.477, 9.652, 15.637], [0.378, 3.26, 15.704], [3.454, 7.618, 15.704], [-2.662, 5.344, 15.767], [-1.122, 7.519, 15.81], [-0.414, 11.95, 17.072], [-1.935, 9.785, 17.101], [-3.48, 7.572, 17.179], [-0.363, 5.375, 17.235], [1.19, 7.561, 17.249], [-1.916, 3.186, 17.291], [-1.166, 7.585, 18.631], [0.351, 9.787, 18.618], [1.961, 5.367, 18.618], [-2.736, 5.399, 18.65], [3.508, 7.549, 18.645], [0.422, 3.19, 18.645], [-1.924, 9.758, 20.084], [-0.39, 11.948, 20.083], [1.164, 7.578, 20.075], [-3.459, 7.569, 20.093], [-1.942, 3.204, 20.081], [-0.394, 5.391, 20.075], [1.927, 5.388, 21.514], [3.504, 7.569, 21.509], [0.371, 9.774, 21.529], [0.389, 3.201, 21.509], [-2.73, 5.388, 21.554], [-1.135, 7.576, 21.53]]}, "structure_relaxed_in_r2scan": {"lattice_angstrom": [[4.639, 6.561, 0.0], [-4.639, 6.561, 0.0], [2.202, -2.704, 38.304]], "species": ["Pd", "Pd", "Pd", "Pd", "Pd", "Pd", "Pd", "Pd", "Pd", "Pd", "Pd", "Te", "Pd", "Te", "Cd", "Cd", "Pd", "Pd", "Pd", "Pd", "Cd", "Pd", "Pd", "Pd", "Te", "Cd", "Te", "Te", "Te", "Cd", "Cd", "Te", "Te", "Cd", "Cd", "Te", "Te", "Cd", "Cd", "Te", "Te", "Cd", "Cd", "Te", "Te", "Cd", "Cd", "Te", "Te", "Cd", "Cd", "Te", "Te", "Cd", "Cd", "Cd", "Te", "Te", "Cd", "Cd", "Te", "Cd", "Te", "Te", "Pd", "Cd", "Pd", "Pd", "Te", "Cd", "Pd", "Pd", "Pd", "Pd", "Pd", "Pd", "Pd", "Pd", "Pd", "Pd", "Pd", "Pd", "Pd", "Pd", "Pd", "Pd", "Pd", "Pd", "Pd", "Pd", "Pd", "Pd", "Pd", "Pd", "Pd", "Pd", "Pd", "Pd", "Pd"], "cartesian_positions_angstrom": [[-4.103, 5.886, -15.371], [-1.031, 3.724, -15.314], [-2.6, 8.035, -15.345], [-0.952, 10.235, -15.334], [0.479, 5.942, -15.321], [2.004, 8.122, -15.231], [2.869, 5.925, -13.922], [1.389, 3.62, -13.883], [-0.314, 1.582, -13.763], [1.48, 10.309, -13.642], [-0.508, 8.092, -13.657], [-0.661, 5.232, -13.11], [-2.924, 6.432, -13.025], [-0.801, 10.6, -12.463], [1.788, 7.896, -12.263], [-3.128, 8.643, -11.556], [1.486, 5.09, -11.532], [-1.058, 3.278, -11.381], [4.076, 6.642, -11.364], [-0.813, 6.903, -11.057], [-2.91, 5.152, -10.458], [-0.86, 11.024, -9.758], [1.304, 9.016, -9.62], [1.097, 3.476, -9.172], [-0.873, 1.643, -9.246], [1.255, 6.272, -9.175], [-1.263, 8.49, -9.023], [-0.002, 11.671, -7.064], [-0.145, 4.928, -6.966], [-2.311, 10.136, -6.629], [-2.578, 3.192, -7.023], [-2.32, 8.201, -4.639], [2.32, 8.201, -4.639], [-4.639, 6.561, -4.639], [0.0, 6.561, -4.639], [0.0, 11.481, -2.32], [0.0, 4.92, -2.32], [-2.32, 9.841, -2.32], [-2.32, 3.28, -2.32], [-2.32, 8.201, 0.0], [2.32, 8.201, 0.0], [-4.639, 6.561, 0.0], [0.0, 6.561, 0.0], [0.0, 11.481, 2.32], [0.0, 4.92, 2.32], [-2.32, 9.841, 2.32], [-2.32, 3.28, 2.32], [-2.32, 8.201, 4.639], [2.32, 8.201, 4.639], [-4.639, 6.561, 4.639], [0.0, 6.561, 4.639], [0.013, 11.535, 6.99], [0.017, 4.912, 6.945], [-2.281, 9.869, 6.927], [-2.325, 3.308, 6.928], [-0.003, 0.12, 9.282], [-2.255, 8.202, 9.218], [2.275, 8.228, 9.241], [0.013, 6.516, 9.288], [-2.375, 3.518, 11.354], [0.136, 4.802, 11.524], [-2.117, 9.789, 11.531], [0.025, 11.744, 11.686], [-0.169, 8.085, 13.425], [-0.483, 5.552, 14.0], [-3.491, 7.517, 14.211], [-2.005, 9.719, 14.212], [-0.368, 11.911, 14.273], [-1.849, 3.219, 14.392], [1.827, 5.507, 15.515], [0.462, 9.64, 15.609], [0.386, 3.248, 15.729], [3.452, 7.612, 15.712], [-2.682, 5.346, 15.769], [-1.143, 7.529, 15.823], [-0.412, 11.941, 17.085], [-1.932, 9.775, 17.115], [-3.484, 7.559, 17.193], [-0.368, 5.377, 17.236], [1.182, 7.55, 17.234], [-1.933, 3.182, 17.283], [-1.162, 7.575, 18.644], [0.354, 9.779, 18.618], [1.96, 5.362, 18.629], [-2.731, 5.394, 18.655], [3.499, 7.546, 18.652], [0.41, 3.185, 18.649], [-1.929, 9.752, 20.084], [-0.392, 11.941, 20.093], [1.168, 7.574, 20.092], [-3.472, 7.563, 20.099], [-1.94, 3.203, 20.09], [-0.39, 5.385, 20.094], [1.94, 5.378, 21.535], [3.505, 7.564, 21.535], [0.37, 9.766, 21.543], [0.4, 3.188, 21.514], [-2.739, 5.391, 21.566], [-1.144, 7.563, 21.534]]}}, {"contact_face": "(311)", "contact_strains_percent": [1.2, -5.0], "area_angstrom2": 60.9, "formula": "Cd22Pd56Te22", "electron_barrier_eV": 0.15, "hole_barrier_eV": 1.09, "interface_energy_J_per_m2": -0.04, "rough_electron_barriers_at_the_semiconductors_upper_and_lower_faces_from_the_field_in_its_middle_eV": [0.3, 0.01], "k_mesh": [4, 4, 1], "largest_force_eV_per_angstrom": 0.051, "relaxation_settled": true, "thickest_mixed_layer_angstrom": 2.5, "contact_atoms": 56, "contact_atoms_over_3.6_angstrom_from_the_semiconductors": 27, "structure_from_the_learned_potential": {"lattice_angstrom": [[4.639, 6.561, 0.0], [-4.639, 6.561, 0.0], [0.622, -2.461, 37.564]], "species": ["Pd", "Pd", "Pd", "Pd", "Pd", "Pd", "Pd", "Pd", "Pd", "Pd", "Cd", "Pd", "Pd", "Cd", "Pd", "Te", "Te", "Pd", "Pd", "Te", "Te", "Cd", "Cd", "Te", "Te", "Cd", "Cd", "Te", "Te", "Cd", "Cd", "Te", "Te", "Cd", "Cd", "Te", "Te", "Cd", "Cd", "Te", "Te", "Cd", "Cd", "Te", "Te", "Cd", "Cd", "Te", "Te", "Cd", "Cd", "Te", "Te", "Cd", "Cd", "Pd", "Cd", "Pd", "Cd", "Pd", "Pd", "Pd", "Pd", "Te", "Te", "Pd", "Pd", "Pd", "Pd", "Pd", "Pd", "Pd", "Pd", "Pd", "Pd", "Pd", "Pd", "Pd", "Pd", "Pd", "Pd", "Pd", "Pd", "Pd", "Pd", "Pd", "Pd", "Pd", "Pd", "Pd", "Pd", "Pd", "Pd", "Pd", "Pd", "Pd", "Pd", "Pd", "Pd", "Pd"], "cartesian_positions_angstrom": [[0.906, 8.336, -15.277], [0.939, 5.694, -15.223], [-3.745, 7.0, -15.216], [0.988, 10.926, -15.18], [0.966, 3.068, -15.172], [-1.27, 1.764, -14.015], [-1.29, 6.96, -14.018], [3.464, 5.706, -13.99], [-1.16, 4.33, -13.967], [-1.132, 9.585, -13.896], [1.159, 7.222, -12.828], [-3.354, 5.648, -12.682], [1.367, 4.484, -12.663], [1.096, 1.796, -12.647], [1.876, 9.621, -11.794], [-0.713, 10.849, -11.662], [-0.965, 5.167, -11.519], [3.54, 6.975, -11.517], [-1.058, 8.059, -11.458], [2.251, 8.279, -9.507], [-2.549, 8.393, -9.232], [4.683, 6.493, -9.15], [-0.145, 6.887, -9.02], [0.059, 11.403, -6.927], [-0.014, 4.965, -6.981], [-2.32, 9.909, -6.868], [-2.228, 3.208, -7.018], [-2.32, 8.201, -4.639], [2.32, 8.201, -4.639], [-4.639, 6.561, -4.639], [0.0, 6.561, -4.639], [0.0, 11.481, -2.32], [0.0, 4.92, -2.32], [-2.32, 9.841, -2.32], [-2.32, 3.28, -2.32], [-2.32, 8.201, 0.0], [2.32, 8.201, 0.0], [-4.639, 6.561, 0.0], [0.0, 6.561, 0.0], [0.0, 11.481, 2.32], [0.0, 4.92, 2.32], [-2.32, 9.841, 2.32], [-2.32, 3.28, 2.32], [-2.32, 8.201, 4.639], [2.32, 8.201, 4.639], [-4.639, 6.561, 4.639], [0.0, 6.561, 4.639], [-0.047, 11.465, 6.965], [0.035, 5.045, 7.081], [-2.39, 9.827, 6.921], [-2.272, 3.483, 6.746], [2.305, 8.351, 9.087], [-2.1, 8.486, 9.445], [0.051, 6.23, 9.72], [-0.019, 12.067, 9.724], [0.056, 1.634, 10.279], [-1.966, 3.754, 11.115], [-2.455, 6.4, 11.162], [2.202, 4.143, 11.246], [2.46, 6.832, 11.242], [0.185, 11.092, 12.332], [0.09, 5.812, 12.401], [0.165, 3.175, 12.723], [0.092, 8.446, 12.779], [0.155, 0.574, 12.831], [2.566, 8.49, 13.729], [-2.021, 4.567, 13.783], [2.602, 5.817, 13.779], [-1.978, 9.788, 13.848], [-2.003, 7.168, 13.868], [0.48, 4.55, 15.052], [0.494, 9.798, 15.062], [0.493, 7.141, 15.069], [0.486, 12.39, 15.099], [0.492, 1.931, 15.158], [2.981, 7.167, 16.283], [2.964, 4.544, 16.284], [-1.631, 8.478, 16.336], [-1.657, 5.846, 16.303], [-1.667, 3.237, 16.256], [0.834, 5.859, 17.49], [0.838, 3.241, 17.517], [-3.781, 7.163, 17.536], [0.825, 11.098, 17.504], [0.859, 8.481, 17.51], [-1.32, 4.544, 18.706], [-1.29, 1.921, 18.704], [3.33, 5.856, 18.705], [-1.297, 9.79, 18.73], [-1.283, 7.164, 18.747], [1.196, 9.789, 19.931], [1.208, 7.176, 19.919], [1.172, 4.546, 19.913], [1.216, 1.918, 19.938], [-3.45, 5.856, 19.944], [-0.914, 8.474, 21.181], [-0.965, 5.859, 21.169], [-0.951, 3.235, 21.126], [3.713, 7.179, 21.148], [-0.967, 11.102, 21.128]]}, "structure_relaxed_in_r2scan": {"lattice_angstrom": [[4.639, 6.561, 0.0], [-4.639, 6.561, 0.0], [0.614, -2.449, 37.585]], "species": ["Pd", "Pd", "Pd", "Pd", "Pd", "Pd", "Pd", "Pd", "Pd", "Pd", "Cd", "Pd", "Pd", "Cd", "Pd", "Te", "Te", "Pd", "Pd", "Te", "Te", "Cd", "Cd", "Te", "Te", "Cd", "Cd", "Te", "Te", "Cd", "Cd", "Te", "Te", "Cd", "Cd", "Te", "Te", "Cd", "Cd", "Te", "Te", "Cd", "Cd", "Te", "Te", "Cd", "Cd", "Te", "Te", "Cd", "Cd", "Te", "Te", "Cd", "Cd", "Pd", "Cd", "Pd", "Cd", "Pd", "Pd", "Pd", "Pd", "Te", "Te", "Pd", "Pd", "Pd", "Pd", "Pd", "Pd", "Pd", "Pd", "Pd", "Pd", "Pd", "Pd", "Pd", "Pd", "Pd", "Pd", "Pd", "Pd", "Pd", "Pd", "Pd", "Pd", "Pd", "Pd", "Pd", "Pd", "Pd", "Pd", "Pd", "Pd", "Pd", "Pd", "Pd", "Pd", "Pd"], "cartesian_positions_angstrom": [[0.91, 8.335, -15.264], [0.931, 5.694, -15.218], [-3.747, 6.99, -15.22], [0.973, 10.917, -15.164], [0.973, 3.059, -15.17], [-1.261, 1.762, -14.006], [-1.29, 6.95, -14.018], [3.443, 5.704, -13.998], [-1.187, 4.316, -13.99], [-1.15, 9.574, -13.89], [1.18, 7.198, -12.837], [-3.378, 5.623, -12.684], [1.329, 4.453, -12.678], [1.108, 1.764, -12.666], [1.818, 9.619, -11.784], [-0.77, 10.867, -11.661], [-0.985, 5.177, -11.555], [3.553, 7.012, -11.504], [-1.062, 7.994, -11.462], [2.28, 8.293, -9.499], [-2.52, 8.383, -9.213], [4.678, 6.51, -9.142], [-0.117, 6.905, -9.016], [0.077, 11.414, -6.916], [0.015, 4.972, -6.972], [-2.295, 9.908, -6.883], [-2.206, 3.213, -7.023], [-2.32, 8.201, -4.639], [2.32, 8.201, -4.639], [-4.639, 6.561, -4.639], [0.0, 6.561, -4.639], [0.0, 11.481, -2.32], [0.0, 4.92, -2.32], [-2.32, 9.841, -2.32], [-2.32, 3.28, -2.32], [-2.32, 8.201, 0.0], [2.32, 8.201, 0.0], [-4.639, 6.561, 0.0], [0.0, 6.561, 0.0], [0.0, 11.481, 2.32], [0.0, 4.92, 2.32], [-2.32, 9.841, 2.32], [-2.32, 3.28, 2.32], [-2.32, 8.201, 4.639], [2.32, 8.201, 4.639], [-4.639, 6.561, 4.639], [0.0, 6.561, 4.639], [-0.065, 11.459, 6.942], [0.022, 5.063, 7.067], [-2.423, 9.824, 6.925], [-2.284, 3.499, 6.752], [2.379, 8.291, 9.022], [-2.074, 8.492, 9.402], [0.067, 6.327, 9.727], [0.012, 12.047, 9.726], [0.1, 1.614, 10.307], [-1.991, 3.708, 11.098], [-2.418, 6.387, 11.154], [2.218, 4.123, 11.252], [2.454, 6.818, 11.216], [0.185, 11.094, 12.33], [0.095, 5.808, 12.399], [0.158, 3.19, 12.721], [0.107, 8.439, 12.822], [0.148, 0.592, 12.837], [2.581, 8.48, 13.756], [-2.031, 4.556, 13.763], [2.613, 5.808, 13.767], [-1.984, 9.779, 13.844], [-2.009, 7.147, 13.866], [0.474, 4.546, 15.042], [0.488, 9.802, 15.08], [0.49, 7.13, 15.081], [0.492, 12.391, 15.094], [0.492, 1.928, 15.156], [2.974, 7.158, 16.279], [2.953, 4.538, 16.276], [-1.645, 8.478, 16.337], [-1.66, 5.848, 16.311], [-1.674, 3.236, 16.251], [0.828, 5.858, 17.494], [0.829, 3.241, 17.525], [-3.788, 7.162, 17.542], [0.822, 11.095, 17.502], [0.854, 8.481, 17.513], [-1.323, 4.544, 18.716], [-1.296, 1.92, 18.708], [3.325, 5.855, 18.71], [-1.301, 9.788, 18.743], [-1.288, 7.164, 18.757], [1.197, 9.79, 19.947], [1.207, 7.18, 19.929], [1.174, 4.548, 19.928], [1.214, 1.918, 19.957], [-3.452, 5.854, 19.958], [-0.909, 8.47, 21.207], [-0.961, 5.858, 21.19], [-0.957, 3.236, 21.139], [3.709, 7.177, 21.162], [-0.97, 11.099, 21.149]]}}], "notes_on_the_results": {"notes": ["at electron barriers under 0.12 eV the Fermi level is inside r²SCAN's own conduction band, whose electrons may hold the barrier up", "in all of its cells the two crystals have mixed, so the interface isn't abrupt: the barrier there is that of the mixed layer found, and not of the contact's own crystal and face, and the interface energy includes the heat of that reaction, as far as this thin cell and short search let it go", "the calculated gap is 0.2 to 0.4 eV narrower than the measured one"]}, "run_times": ["structure search with the learned potential PET-MAD, 6 runs (99 to 155 atoms): 614 to 1,302 s each on 16 vCPUs (AMD EPYC).", "r²SCAN relaxation in our DFT code, 4 runs (99 to 155 atoms): 138 to 569 s each on 16 vCPUs (AMD EPYC).", "r²SCAN single point in our DFT code (155 atoms): 386 s on 60 vCPUs (AMD EPYC).", "r²SCAN single point in our DFT code (155 atoms): 165 s on 60 vCPUs (Intel Xeon).", "r²SCAN single point in our DFT code, 2 runs (99 to 100 atoms): 178 to 223 s each on 16 vCPUs (AMD EPYC)."]}